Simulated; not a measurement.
{"step": "cyclo[C(C(C)(CH2))CH(O)CHC(C)CHCH]* → cyclo[C(C(C)(CH2))CH(O)CC(C)CHCH]* + H*", "face": "Ru(0001)", "about": "Part of a network of reactions for the thermal atomic layer deposition of Ru on itself. The slab was cut from the crystal at rev-vdW-DF2's lattice (a = 2.711, c = 4.276 Å), and is 6.4 Å thick, with its lowest 50% of atoms held. In rev-vdW-DF2's tests of this slab with Cl, CO and an adatom, a finer k-mesh than the energies' moved an energy of adsorption by up to 0.01 eV (0.5%), a wider cell (where the site was the same) by 0.01 eV (0.6%), and more held layers by 0.07 eV (3.3%), where the percentages are of those energies' mean size.", "method": "Plane-wave PAW DFT in our DFT code. rev-vdW-DF2 made the structures and vibrations, from starts that learned potentials proposed, and r²SCAN+rVV10, optB88-vdW and RPBE are single points on those structures. optB88-vdW is close kin to rev-vdW-DF2, so their agreement shows little, and RPBE has no dispersion, so it binds large fragments too weakly. A star marks what is adsorbed. Each fragment is alone in its cell on a clean face, where a film that grows is crowded and rough. Energies are electronic, with no zero-point energy unless they say so. The slab is Ru100, with its lowest 50 atoms held, in a cell of 1.59 nm² by 22.5 Å, with a dipole correction. Its k-mesh is 2×2 shifted for structures and 3×3 shifted for energies, which are extrapolated from a Gaussian smearing of 0.2 eV. Each energy had a search for lower electronic states. rev-vdW-DF2's also tested for a magnet, and the other methods have spin only where it found one. Wavenumbers are with the slab held still, so by the reduced mass the stretch of a bond to one of its atoms is too low, by up to about half where that atom is much the lighter. Reactants and products are each at their lowest found, and apart, from runs that aren't among those timed here. Atoms count as bonded within 1.22 times the sum of their covalent radii plus 0.1 Å, and hollows of different stacking aren't told apart.", "search": "The learned potential PET-MAD began 18 scans and 40 guesses with the bonds half made, and refined the lowest, which it also tried at 24 other places. Another learned potential climbed from 32 copies of the lowest tops. DFT tried 2 of the lowest paths, and a lower one may exist. Moves between sites and conformers are taken to be faster than the step. One calculator jumped between all these structures, which is the likely cause of any warning on its trajectory's energy.", "known_errors": ["Against 15 barriers of small molecules on Ru, Rh, Ir and NiAl, derived from measurements (three are those of functionals that match molecular beams, one of them RPBE), the mean absolute error was 0.41 eV (46% of the mean size) in rev-vdW-DF2, 0.50 (55%) in r²SCAN+rVV10, 0.35 (39%) in optB88-vdW and 0.16 (18%) in RPBE. On average rev-vdW-DF2 put the 7 from the gas 0.56 eV (77%) too low, the 5 splittings on the surface 0.29 eV (31%) too low and the 3 recombinations 0.28 eV (22%) too high. In rev-vdW-DF2, 29 differences between them of over 0.2 eV (0.87 on average) were 58% off, and 86% had the right sign. So rev-vdW-DF2 missed our pass mark (0.2 eV and 25%, with differences under 50% off and 85% right in sign). RPBE met it. Trends between faces are barely tested. No measured case had a halogen, a precursor or a large ligand, or was on Mo or a silicide.", "A random 162 steps were searched again on PET-MAD alone, about three times as hard and from another seed. In rev-vdW-DF2 its top was over 0.1 eV lower (about 14% of a typical barrier) in 24, and that much higher in 11. Only 10 of the lower ones were converged saddles that lead to the products, and those were at most 0.5 eV lower.", "As a test of the program alone, VASP made r²SCAN+rVV10 single points on the same structures for 1099 steps of smaller fragments without spin. Its barriers differed from our DFT code's by a mean 0.004 eV (0.6% of their mean size), and by at most 0.03."], "outcome": "The top is a saddle that was converged on DFT's forces, with a negative curvature along its mode. DFT relaxations from its two sides gave the structures before and after it. Those could stop at 0.05 eV/Å, so either may be a shelf and no true minimum.", "top_above_the_reactants_eV": {"rev-vdW-DF2": 1.45, "r²SCAN+rVV10": 1.49, "optB88-vdW": 1.48, "RPBE": 1.49, "range": "0.04 eV, 3% of their mean size (0.04 eV without RPBE)"}, "reaction_energy_eV": {"rev-vdW-DF2": 0.87, "r²SCAN+rVV10": 0.88, "optB88-vdW": 0.92, "RPBE": 0.92, "range": "0.05 eV, 6% of their mean size (0.05 eV without RPBE)", "signs": "agree"}, "rates": {"about": "By transition-state theory, at kT/h over the highest in free energy of the top and the two sides, with no tunnelling, diffusion or count of equivalent paths. Where two fragments meet, a constant is per site, and is to be multiplied by both coverages. The adsorbate's atoms vibrate harmonically on a rigid slab, with imaginary modes and those under 50 cm⁻¹ raised to that, which understates the entropy of what is loosely bound.", "°C": [200, 300, 400], "forward": {"rev-vdW-DF2_zero_point_change_to_the_top_eV": -0.2, "rev-vdW-DF2_prefactor_over_the_top_at_300_°C_per_s": "2.8e+13", "log10_rate_constant_per_s": {"rev-vdW-DF2": [0.0, 2.4, 4.2], "r²SCAN+rVV10": [-0.5, 2.0, 3.8], "optB88-vdW": [-0.3, 2.2, 3.9], "RPBE": [-0.4, 2.1, 3.9], "range": [0.5, 0.4, 0.4], "range_without_RPBE": [0.5, 0.4, 0.4]}}, "backward": {"rev-vdW-DF2_zero_point_change_to_the_top_eV": -0.03, "rev-vdW-DF2_prefactor_over_the_top_at_300_°C_per_s": "1.7e+13", "log10_rate_constant_per_s": {"rev-vdW-DF2": [7.4, 8.5, 9.2], "r²SCAN+rVV10": [6.9, 8.1, 8.9], "optB88-vdW": [7.6, 8.6, 9.4], "RPBE": [7.4, 8.5, 9.3], "range": [0.7, 0.5, 0.5], "range_without_RPBE": [0.7, 0.5, 0.5]}}}, "in_rev-vdW-DF2": {"apart": {"cyclo[C(C(C)(CH2))CH(O)CHC(C)CHCH]*": "C to 3 Ru (×2); C to 1 Ru (×7); O to 1 Ru", "cyclo[C(C(C)(CH2))CH(O)CC(C)CHCH]*": "C to 3 Ru (×2); C to 1 Ru (×4); C to 2 Ru; O to 1 Ru", "H*": "H to 3 Ru"}, "along_the_path": {"before": {"eV_against_the_top_on_the_structures_mesh": -1.45, "parting_C16–H17_Å": 1.1, "bonded": "C to 3 Ru (×2); C to 1 Ru (×7); O to 1 Ru"}, "top": {"eV_against_the_top_on_the_structures_mesh": 0.0, "parting_C16–H17_Å": 1.75, "bonded": "C to 3 Ru (×2); C to 1 Ru (×4); O to 1 Ru; C to 2 Ru; H to 1 Ru"}, "after": {"eV_against_the_top_on_the_structures_mesh": -0.62, "parting_C16–H17_Å": 3.33, "bonded": "C to 3 Ru (×2); C to 1 Ru (×4); O to 1 Ru; C to 2 Ru; H to 3 Ru"}}, "at_the_top": {"bonds_to_the_slab_Å": {"C1–Ru(s)": [1.93, 1.98, 2.24], "C2–Ru(s)": [2.18], "C7–Ru(s)": [2.22], "C8–Ru(s)": [2.21], "C9–Ru(s)": [1.99, 2.04, 2.11], "C10–Ru(s)": [2.22], "O15–Ru(s)": [1.99], "C16–Ru(s)": [2.12, 2.27], "H17–Ru(s)": [1.68]}, "own_bonds_Å": {"C1–C2": 1.43, "C2–C3": 1.48, "C3–C5": 1.38, "C5–C7": 1.46, "C7–C8": 1.45, "C8–C9": 1.47, "C8–C10": 1.47, "C7–C13": 1.57, "C13–O15": 1.39, "C2–C16": 1.45, "C13–C16": 1.54}, "bader_charge_e": -1.93, "bader_charges_e": {"C1": -0.48, "C2": -0.07, "C3": -0.07, "C5": -0.07, "C7": -0.11, "C8": -0.04, "C9": -0.53, "C10": -0.16, "C13": 0.59, "O15": -0.98, "C16": -0.23}, "work_function_eV": {"clean": 5.29, "with_it": 4.83}, "d_band_centre_of_the_bonded_atoms_when_clean_eV": -1.46, "largest_move_of_a_slab_atom_Å": 0.29, "wavenumbers_cm-1": "872i 126 162 183 225 261 292 339 352 366 392 409 435 455 483 497 506 548 586 593 609 629 643 664 723 738 801 847 885 923 955 1002 1025 1050 1074 1149 1176 1210 1235 1255 1285 1310 1361 1384 1471 1747 2823 2984 3063 3086 3105", "structure_Å": "C1 0.00 0.00 1.18; C2 -0.10 1.16 2.00; C3 -1.46 1.46 2.48; H4 -2.07 0.64 2.85; C5 -1.89 2.77 2.48; H6 -2.89 3.04 2.85; C7 -0.93 3.84 2.20; C8 -1.47 5.17 2.03; C9 -2.73 5.19 1.27; C10 -0.71 6.42 2.17; H11 -1.33 7.27 2.48; H12 0.23 6.34 2.73; C13 0.58 3.53 2.48; H14 0.74 3.46 3.58; O15 1.42 4.51 1.96; C16 0.90 2.19 1.79; H17 2.53 1.57 1.92; Ru(s) -1.51 -0.56 0.03; Ru(s) -0.07 1.87 -0.06; Ru(s) 1.44 -0.57 0.02; Ru(s) -1.33 4.21 0.04; Ru(s) -4.13 4.24 0.13; Ru(s) -2.79 6.72 0.02; Ru(s) -0.08 6.64 0.06; Ru(s) 1.36 4.32 -0.02; Ru(s) 2.58 1.92 0.28"}}, "notes": ["Whatever has over nine atoms other than H is in a wider cell than the rest. Each energy is taken against its own cell's clean slab."], "run_times": ["a search for a fragment's poses with the learned potential PET-MAD (117 atoms): 1,207 s on 16 vCPUs (AMD EPYC).", "a search for a step's saddles with the learned potential PET-MAD (117 atoms): 1,398 s on 16 vCPUs (AMD EPYC).", "rev-vdW-DF2 search for a saddle and its ends in our DFT code, with the learned potential PET-MAD choosing the steps, 2 runs (117 atoms): 1,196 to 1,361 s each on 16 vCPUs (AMD EPYC).", "rev-vdW-DF2 relaxation of a slab in our DFT code (100 atoms): 82 s on 16 vCPUs (AMD EPYC).", "rev-vdW-DF2 single point on a slab in our DFT code, with a search for lower electronic states, 3 runs (100 to 117 atoms): 38 to 1,106 s each on 16 vCPUs (AMD EPYC).", "r²SCAN+rVV10 single point on a slab in our DFT code, with a search for lower electronic states, 2 runs (100 to 117 atoms): 295 to 626 s each on 16 vCPUs (AMD EPYC).", "optB88-vdW single point on a slab in our DFT code, with a search for lower electronic states, 2 runs (100 to 117 atoms): 97 to 145 s each on 16 vCPUs (AMD EPYC).", "RPBE single point on a slab in our DFT code, with a search for lower electronic states, 2 runs (100 to 117 atoms): 71 to 127 s each on 16 vCPUs (AMD EPYC).", "searches for saddles and their ends with a learned potential, and not DFT (117 atoms): 21 s on one shared H100.", "rev-vdW-DF2 force constants of an adsorbate by finite differences in our DFT code, 3 runs (117 atoms): 1,243 to 1,773 s each on 16 vCPUs (AMD EPYC)."]}